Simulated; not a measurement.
{"formula": "Hf3Ir5B2", "space_group": "P4/mbm", "property": "optical response and colour of a metal", "method": {"name": "r²SCAN", "program": "dft", "known_error": "In our tests on 21 metals, its reflectance near 633 nm missed the measured one by 4 percentage points in the median, but by 19 to 28 in copper, TiN and AuAl₂, and in an earlier test by 38 in VN."}, "notes": ["The spectrum is that of independent particles, without local fields or spin–orbit coupling. The free electrons' damping isn't calculated, but taken as 0.1 eV. The transitions between bands are smeared by 0.1 eV, and their lifetimes, which would smooth peaks and dips, are left out.", "A reflectance is a flat surface's at normal incidence, and the colour is that of its mirror reflection in daylight. They and ε are means over polarisations. The film is free-standing and has that mean ε, and the sunlight is AM1.5G. The sphere is far smaller than the wavelength, and a value for a range is a mean over photon energy. The dip is the lowest clear local minimum from 390 to 750 nm, and its place is only rough.", "The lowest plasmon is taken as the first energy at which ε₁ rises through zero with an ε₂ under 2, or under 5 if that zero is sharp. The strongest peak of energy loss can lie far higher. Over 8 eV ε₁ often grazes zero, so the plasmon can be many eV wide, and another zero could have counted. Its energy hasn't been tested against measurement."], "caution": "Some of these results are doubtful; see the notes after them.", "structure": {"cell": {"a": 9.236, "c": 3.376}, "sites": [["Hf", "2a", 0, 0, 0], ["Hf", "4g", 0.1761, 0.6761, 0], ["Ir", "2c", 0, 0.5, 0.5], ["Ir", "8j", 0.0727, 0.2202, 0.5], ["B", "4g", 0.3812, 0.8812, 0]], "relaxed_in": "r²SCAN", "starting_structure": "a measured one from the Crystallography Open Database"}, "values": {"unscreened_plasma_energy_of_free_electrons_eV": 4.91, "least_unscreened_plasma_energy_over_polarisations_eV": 0.9, "polarisation_of_plasmon_and_onset": "along c", "lowest_plasmon_eV": 21.44, "interband_onset_eV": null, "reflectance_percent": {"450 nm": 50, "550 nm": 45, "633 nm": 50, "650 nm": 52}, "permittivity_at_633_nm": {"ε1": 19, "ε2": 15}, "dip_in_reflectance": {"wavelength_nm": 540, "reflectance_percent": 45}, "interband_ε2": {"0.5 eV": 7.5, "0.75 eV": 7.4, "1 eV": 5.4, "1.25 eV": 6.5, "1.5 eV": 11, "2 eV": 15, "3 eV": 22, "5 eV": 12}, "colour_CIELAB": {"L*": 74, "a*": 4, "b*": -3, "C*": 5}, "sunlight_absorbed_by_an_opaque_piece_percent": 44, "daylight_through_a_10_nm_film_percent": 21, "width_of_hyperbolic_range_eV": 1.56, "absorption_of_a_small_sphere_in_water_um2_per_um3": {"400 to 700 nm": 11, "700 to 1350 nm": 2.4}, "mean_interband_ε2_from_800_to_2500_nm": 6.9}, "ground_state": {"method": "r²SCAN", "program": "dft", "energy_above_hull_meV_per_atom": 83, "magnetic_order": "none"}, "notes_on_the_results": {"notes": ["The free electrons' plasma energy is 4.91 eV (0.9 across c and 8.4 along c). The plasmon is given for light polarised along c, where the crystal conducts best. That polarisation's ε₁ first rises through zero at 2.07 eV, but with an ε₂ of 5.4 that is too damped to count as a plasmon. The lowest zero that is sharp, or has little loss, is the plasmon at 21.44 eV.", "Up to 8 eV, the mean ε₂ of the transitions between bands has a local peak of 23 at 2.8 eV. For light polarised along c, the ε₂ of the transitions between bands is already over 1 at 0.3 eV, the lowest energy that is looked at, so no onset is given. A clear window, in which it stays under 1 just above the plasmon, is looked for only where the plasmon lies under 5 eV.", "At 633 nm, by axis, ε is 29 + 20i across c and −2.4 + 5.0i along c. Depending on the polarisation, it reflects 52% across c and 44% along c, a contrast of 8 points.", "Between 0.5 and 5 eV, a small sphere of it in water absorbs with its most prominent peak at 1.91 eV, where its cross-section for each volume is 16 μm² per μm³ and ε is −3.6 + 4.9i for the polarisation that absorbs most. By 5 eV that cross-section has risen further, to 35. The sphere's plasmon needs ε₁ near −3.5 and a small ε₂.", "From 0.3 eV, the lowest energy that is looked at, to 1.86 eV the crystal is hyperbolic: ε₁ is negative for one polarisation and positive for another, and in both larger in size than ε₂. The loss matters least at 0.96 eV, where ε is 26 + 5.5i across c and −63 + 13i along c. Its upper end is set by the negative ε₁, and just beyond it ε is −4.6 + 4.7i along c.", "Its free electrons move almost only along one direction. Such a metal often opens a gap by a Peierls distortion, which needs a larger cell or less symmetry than the relaxation allows."]}, "run_times": {"this_property": ["r²SCAN single point with independent-particle optics (20 atoms, 224 k-points, 169 empty bands): 61 min on 16 vCPUs (AMD EPYC)."]}}